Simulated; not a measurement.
{"formula": "V2CAs", "space_group": "P6_3/mmc", "property": "sound speeds, the Debye temperature, and rough estimates of the thermal conductivity", "method": {"name": "Christoffel's equation for sound, starting from the crystal as relaxed in r²SCAN+D3", "program": "dft", "run_in": "r²SCAN+D3", "by_quantity": ["Debye temperature, longitudinal speed of sound, transverse speed of sound: r²SCAN+D3, from the elastic constants"], "in_general": "The elastic constants, from strained cells in the ground state's own method, give the speeds and the Debye temperature. Cahill's model gives the conductivity of a glass, and Slack's formula a rough one for the crystal, with no scattering calculated and the anharmonicity guessed from Poisson's ratio. In our test on 51 measured crystals, with r²SCAN's elastic constants, Slack's was typically off by a factor of 2.6, either way. The ground state's own program gives the stresses. Our own scripts fit the elastic constants to them, and apply the published formulas."}, "structure": {"cell": {"a": 3.092, "c": 11.193}, "sites": [["V", "4f", "1/3", "2/3", 0.5919], ["C", "2a", 0, 0, 0], ["As", "2c", "1/3", "2/3", 0.25]], "relaxed_in": "r²SCAN+D3", "starting_structure": "a calculated one from the Materials Project"}, "values": {"longitudinal_sound_speed_of_a_polycrystal_in_km/s": 7.74, "shear_sound_speed_of_a_polycrystal_in_km/s": 4.48, "Debye_mean_of_the_sound_speeds_in_km/s": 4.94, "highest_sound_speed_in_any_direction_in_km/s": 8.18, "lowest_sound_speed_in_any_direction_in_km/s": 3.86, "acoustic_impedance_of_a_polycrystal_in_MRayl": 52.4, "Debye_temperature_from_the_elastic_constants_in_K": 650, "least_lattice_thermal_conductivity_at_300_K_by_Cahill's_model_in_W/(m_K)": 1.39, "lattice_thermal_conductivity_at_300_K_by_Slack's_formula_in_W/(m_K)": null}, "notes_on_the_results": {"notes": ["Sound, from the elastic constants by the DFT code's r²SCAN+D3: in a polycrystal 7.74 km/s lengthwise and 4.48 in shear, from a bulk modulus of 224 GPa, a shear modulus of 136 GPa and a density of 6.77 g/cm³. Its acoustic impedance is 52.4 MRayl.", "The three waves' speeds in km/s are 7.35, 5.23 and 4.19 along a; 7.40, 5.23 and 5.23 along c. Over all directions they range from 3.86 to 8.18.", "Debye temperature: 650 K, from a mean speed of 4.94 km/s, which is over the single crystal's directions and weights the slowest waves most.", "Cahill's model gives 1.39 W/(m K) at 300 K for the conductivity that its lattice would have as a glass, which is roughly the least that it could have.", "In r²SCAN+D3 it is a metal, whose electrons carry and scatter heat, so Slack's estimate is left out."]}, "run_times": {"this_calculation": ["r²SCAN+D3 relaxation in a fixed cell for the elastic constants, 4 runs (8 atoms, 2,904 k-points): from 18 s (3 steps) to 75 s (5 steps) on 16 vCPUs, summing to 3.2 min."]}}